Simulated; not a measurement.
{"formula": "MgNbVO6", "space_group": "P4_2nm", "property": "refractive index and optical absorption", "method": {"name": "r²SCAN by independent particles, moved to HSE06's gap, without excitons, local fields, phonons or spin–orbit coupling", "program": "dft", "known_error": "In our tests on 54 crystals with direct gaps over 1.2 eV, it missed the refractive index measured below the gap by 3% on average, while Abbe numbers were about a quarter too high, and absorption near the edge was often only half the measured."}, "notes": ["The onsets share the error of HSE06's gap. In our tests on 25 oxides of early transition metals to which it gave 2 to 4 eV, HSE06 missed the measured gap, mostly an edge of absorption, by 0.4 eV on average, and was usually too wide.", "The remaining notes are on the crystal's structure and ground state.", "The gap in r²SCAN is typically 20 to 30% too narrow, by our tests."], "values": {"refractive_index_at_long_wavelengths": 2.56, "electronic_permittivity": 6.54, "refractive_index_at_589_nm": 2.82, "refractive_index_at_589_nm_by_polarisation": {"across c": 2.81, "along c": 2.84}, "birefringence_at_long_wavelengths": 0.053, "birefringence_at_589_nm": 0.023, "abbe_number": null, "onset_of_direct_absorption_at_1_per_μm_eV": 2.67, "onset_above_band_gap_eV": 0.42, "onset_of_direct_absorption_at_10_per_μm_eV": 2.83, "direct_absorption_at_589_nm_per_μm": 0, "efficiency_of_an_ideal_solar_cell_0.5_μm_thick_by_direct_absorption_percent": 9.2}, "structure": {"cell": {"a": 4.641, "c": 8.901}, "sites": [["Mg", "2a", 0, 0, 0], ["Nb", "2a", 0, 0, 0.3316], ["V", "2a", 0, 0, 0.6673], ["O", "4c", 0.1865, 0.1865, 0.5166], ["O", "4c", 0.198, 0.198, 0.824], ["O", "4c", 0.2104, 0.2104, 0.1809]], "relaxed_in": "r²SCAN", "starting_structure": "a calculated one from the Alexandria database"}, "ground_state": {"method": "r²SCAN", "program": "dft", "energy_above_hull_meV_per_atom": 101, "magnetic_order": "none"}, "notes_on_the_results": {"notes": ["Every transition is moved up by 0.92 eV, which makes the least direct gap 2.24 eV, as in HSE06. That is also its band gap.", "The transition across r²SCAN's least direct gap, at Γ, is forbidden or nearly so: its Kane energy 2|p|²/m is under 0.01 eV. The first transition at that point whose mean Kane energy is 1 eV or more lies 1.13 eV higher.", "Direct absorption that is under 1 per μm, but can still matter in a thick piece, begins at the least direct gap of 2.24 eV.", "The polarisations' onsets lie close together: their spread, from where one reaches 1 per μm to where all do, is 0.06 eV.", "Up to 9 eV, the mean ε₂, smoothed by 0.1 eV, has peaks of 10 at 3.8 eV, 7.5 at 6.1 eV and 5.4 at 7.1 eV.", "The mean index rises by 0.3240 from 656 to 486 nm, for an Abbe number of 5.6, which doesn't count, since the crystal absorbs at or near those wavelengths.", "Sunlight (AM1.5G) offers 9.9 mA/cm² above the band gap of 2.24 eV, of which a film 500 nm thick on a mirror, with no reflection at its front, absorbs 5.2. With only the radiative loss of a perfect absorber with that gap, a film's efficiency would be 9.2%."]}, "run_times": {"this_property": ["HSE06 single point with band energies (18 atoms, 72 k-points, bands at 2 k-points): 26 s on 16 vCPUs (AMD EPYC).", "r²SCAN single point with independent-particle optics (18 atoms, 100 k-points, 50-point k-mesh for the optics, 138 bands, k·p interpolation between the k-points): 54 s on 4 vCPUs (AMD EPYC).", "r²SCAN single point with independent-particle optics (18 atoms, 100 k-points, 1 k-point for the optics, 43 empty bands): 21 s on 4 vCPUs (AMD EPYC).", "Together these used 12 vCPU-minutes."]}}